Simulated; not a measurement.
{"formula": "Fe4Pd15Bi", "space_group": "P4/mmm", "property": "magnetocrystalline anisotropy and orbital moments", "method": {"name": "r²SCAN with spin–orbit coupling, in the projected form, by second variation, summed by tetrahedra", "program": "dft", "known_error": "On 20 ferromagnetic metals in our tests, given their measured structures and orders, it had the measured easy direction for 16 and the anisotropy constant within a factor of two for 10, but another order can reverse its sign. r²SCAN has no unique form for spins that can tilt. On 60 random magnets with small cells, in the DFT code but with smearing, older PAW data and coarser k-meshes, the spin–orbit part in its multicollinear form, which we trust less, differed from the projected form's by a median of 21%, and had the other sign for 6. In the projected form, second variation came within 10% of self-consistent runs for 56 of the 58 of those that had both."}, "notes": ["With so heavy an element, second variation can be a third off a self-consistent result.", "The anisotropy is for 0 K, and includes the dipolar energy. We haven't tested the orbital moments against measurements.", "An element's sites are numbered as they come in the structure.", "The remaining notes are on the crystal's structure and ground state.", "r²SCAN puts the magnetic metals Cr, Fe and Co too low in energy beside many of their compounds, so one that has been made can seem unstable, most of all where that element is among its competing phases.", "r²SCAN can give a metal moments that are too large, or that the real one lacks, and can choose the wrong order."], "caution": "The crystal's structure or ground state is in some doubt; see the notes after the results.", "values": {"anisotropy_constant_MJ_per_m3": -1.15, "anisotropy_energy_meV_per_magnetic_atom": -0.54, "easy_plane_at_right_angles_to": "c", "direction_is_clear_of_the_k_point_error": true, "field_that_turns_it_out_of_the_plane_T": 4.1, "spin_magnetisation_T": 0.7, "orbital_moments_μB": {"spins along c": {"Fe1": 0.06, "Fe2": 0.068, "Pd1": 0.013, "Pd2": 0.035, "Pd3": 0.03, "Pd4": 0.037, "Pd5": 0.027, "Pd6": 0.038, "Bi": -0.01}, "spins along a": {"Fe1": 0.064, "Fe2": 0.068, "Pd1": 0.011, "Pd2": 0.035, "Pd3": 0.032, "Pd4": 0.037, "Pd5": 0.026, "Pd6": 0.037, "Bi": 0.003}}}, "structure": {"cell": {"a": 3.92, "c": 19.468}, "sites": [["Fe", "2g", 0, 0, 0.2091], ["Fe", "2g", 0, 0, 0.4027], ["Pd", "1c", 0.5, 0.5, 0], ["Pd", "2e", 0, 0.5, 0.5], ["Pd", "2h", 0.5, 0.5, 0.2084], ["Pd", "2h", 0.5, 0.5, 0.403], ["Pd", "4i", 0, 0.5, 0.1119], ["Pd", "4i", 0, 0.5, 0.3059], ["Bi", "1a", 0, 0, 0]], "relaxed_in": "r²SCAN", "starting_structure": "a calculated one from the Alexandria database"}, "ground_state": {"method": "r²SCAN", "program": "dft", "energy_above_hull_meV_per_atom": 12, "magnetic_order": "ferromagnetic", "kind_of_order_is_decided_in_this_method": false}, "notes_on_the_results": {"notes": ["Spin–orbit coupling is added to the collinear state by second variation. In r²SCAN the spin moments within atomic spheres are Fe1 3.61, Fe2 3.57, Pd1 0.08, Pd2 0.34, Pd3 0.30, Pd4 0.35, Pd5 0.21, Pd6 0.34 μB. The magnetic atoms are taken to be those of Fe1 and Fe2.", "The spins lie in the plane at right angles to c. Along c they cost 0.54 meV per magnetic atom more, so K = −1.15 MJ/m³, to within about 0.04 from the k-points and how they are summed.", "In meV per magnetic atom, the energy along a less that along c is made of −0.49 from spin–orbit coupling in second variation with smearing, −0.03 from removing the smearing and −0.02 from the dipolar fields between the atoms (without a sample's shape). Half the change in each element's spin–orbit energy is Fe −0.07, Pd −0.04, Bi −0.31. That splits what two elements cause together equally between them, and would add up to the first part if second order were exact.", "Orbital moments are means over a site's atoms, projected on orthogonalised (Löwdin) atomic orbitals, in second variation, and positive where parallel to the atom's spin.", "As a magnet it has no easy axis, and so no magnetic hardness.", "The dipolar part is summed over the spin density of the run without spin–orbit coupling. It leaves out each atom's field on itself, taking an atom to be all the points that lie nearest to it.", "In its projected form, r²SCAN sees the spin density only along the direction that is being tested, so a tilt of the spins away from that direction has no exchange field.", "The finest k-mesh has 1,296 points. The directions' energies are summed on it by tetrahedra, which have no smearing but converge more slowly with the k-mesh. The density, the spin and orbital moments and the elements' shares have a Gaussian smearing of 0.1 eV. The PAW data and the cutoff, of 561 eV, are the defaults of the DFT code.", "The remaining notes are on the crystal's structure and ground state.", "The magnetic order is undecided, since the lowest states are too close to rank with confidence."]}, "run_times": {"this_property": ["r²SCAN single point (20 atoms, 162 k-points, spin-polarised): 94 s on 8 vCPUs (Intel Xeon).", "NumPy and SciPy, dipolar sum over the spin density: 10 s on 8 vCPUs (Intel Xeon).", "r²SCAN single point with force-theorem magnetic anisotropy, continued from the converged state, 2 runs (20 atoms, 162 k-points, spin-polarised): 2.2 min and 9.0 min (1,296-point k-mesh for the non-self-consistent bands) on 8 vCPUs (Intel Xeon).", "Together these used 1.7 vCPU-hours."]}}